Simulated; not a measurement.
{"guest": "O", "face": "TiSi(210)", "about": "O in place of Si, from the face inwards. That bears on whether it gathers at the face of a growing film of TiSi, or is buried in it. The face was cut from the crystal with a = 6.52, b = 3.63, c = 4.99 Å, with Si and Ti outermost.", "method": "Plane-wave PAW DFT in VASP 6.6.1, with its usual datasets at 450 eV. rev-vdW-DF2 made the structures, from the proposals of the learned potential PET-MAD. RPBE, BEEF-vdW and r²SCAN+rVV10 are single points on those, with all lengths scaled to each one's own lattice. The face is an ideal one, in a small cell with no other defect, and energies are electronic unless they say otherwise. The slab is Ti40Si40, 10.6 Å thick with its lowest 24 atoms held, in a cell of 0.97 nm² by 24 Å. Its k-mesh is 2×2 shifted for structures and 3×4 shifted for energies, which are extrapolated from a Gaussian smearing of 0.2 eV, and have a dipole correction. The slab's runs have no spin, and each state was tested for a magnet from one start in rev-vdW-DF2. Against rev-vdW-DF2's, lengths are +1.0% in RPBE, +0.1% in BEEF-vdW, -0.2% in r²SCAN+rVV10. The guest is counted from H2O less H2, in the gas, and the atom that it replaces from solid Si, which needn't be in equilibrium with this compound.", "search": "One Si atom was replaced in each of 4 of its planes. At each site, PET-MAD relaxed 32 starts up to 1.5 Å off the site, and DFT the lowest one or two that stayed within 2.4 Å of it and left the other atoms on theirs. Any structure in which whole planes of the film had slid was set aside, even if lower, since these values are for the unfaulted film. The guest may be lower between the atoms, on top of the face, or where a neighbour has filled the site, none of which is sought here, and nor is any barrier.", "known_errors": ["Our check against measurements, mostly quoted ones, had only lone atoms in pure metals, with no halogen and only two on a lattice site. It added the interstitials' zero-point energies. For the deepest H's energy against the enthalpy of solution in the bulk, in 14 cases (H), rev-vdW-DF2 was off by a mean 0.11 eV (24% of their mean size), and by 21% in the changes between them, which met our mark. The first figure is 42% in RPBE, 52% in BEEF-vdW and 23% in r²SCAN+rVV10. For the face's state against the deepest, beside the enthalpy of segregation, in 15 cases (C, S, Si and H), rev-vdW-DF2 was off by a mean 0.29 eV (23% of their mean size), and by 56% in the changes between them, which missed our mark. The first figure is 25% in RPBE, 25% in BEEF-vdW and 30% in r²SCAN+rVV10. Those on a lattice site were off by 0.70 eV (50%) and 0.75 eV (79%), against measurements that we had marked beforehand as weak.", "In random samples, the differences between a case's states and tops moved by a mean 0.01 eV (1% of their mean size) and at most 0.10 eV, in 174 cases, with two more k-points each way in rev-vdW-DF2. Lone atoms' formation energies then moved by a mean 0.01 eV (1% of their mean size) and at most 0.14 eV, in 171 cases. The Bader charges' grid wasn't tested.", "Our DFT code, a second code with its own datasets, differed on the energies between states and tops by a mean 0.02 eV (1% of their mean size) and at most 0.14 eV, in 122 cases, and in r²SCAN+rVV10 by a mean 0.02 eV (1% of their mean size) and at most 0.15 eV, in 122 cases. It didn't repeat the formation energies.", "On lattice sites, a larger slab moved those differences in rev-vdW-DF2 by a mean 0.11 eV (13% of their mean size) and at most 0.53 eV, in 18 cases, and the formation energies by a mean 0.09 eV (5% of their mean size) and at most 0.59 eV, in 20 cases.", "Between the atoms, a larger slab moved those differences in rev-vdW-DF2 by a mean 0.08 eV (4% of their mean size) and at most 0.37 eV, in 9 cases, and the formation energies by a mean 0.05 eV (4% of their mean size) and at most 0.20 eV, in 9 cases.", "With three times the starts, on the same potential, 1 of 119 states and 1 of 15 tops were new or over 0.05 eV lower."], "sites": [{"site_under_the_outermost_atoms_Å": 0.0, "the_guest_lies": "in the site", "formation_energy_eV": {"rev-vdW-DF2": -0.36, "RPBE": 0.17, "BEEF-vdW": -0.19, "r²SCAN+rVV10": -0.22, "range": "0.53 eV, 226% of their mean size", "signs": "differ"}, "energy_over_that_at_5.0_Å_eV": {"rev-vdW-DF2": -0.79, "RPBE": -0.86, "BEEF-vdW": -0.95, "r²SCAN+rVV10": -0.81, "range": "0.16 eV, 19% of their mean size", "signs": "agree"}, "in_rev-vdW-DF2": {"move_off_the_site_Å": 0.76, "height_over_the_clean_face's_outermost_atoms_Å": -0.37, "nearest_neighbours_Å": {"Ti": [1.92, 2.08, 2.22]}, "bader_charge_e": -1.26, "largest_move_of_a_film_atom_Å": 0.33, "it_and_its_neighbours_Å": "O 0.00 0.00 -0.37; Ti 0.54 -1.76 -0.90; Ti -2.05 -0.31 -0.45; Ti -0.02 0.78 -2.45"}}, {"site_under_the_outermost_atoms_Å": 0.7, "the_guest_lies": "beside or over the vacancy, rather than in it", "formation_energy_eV": {"rev-vdW-DF2": 0.04, "RPBE": 0.62, "BEEF-vdW": 0.26, "r²SCAN+rVV10": 0.19, "range": "0.58 eV, 209% of their mean size", "signs": "agree"}, "energy_over_that_at_5.0_Å_eV": {"rev-vdW-DF2": -0.39, "RPBE": -0.41, "BEEF-vdW": -0.5, "r²SCAN+rVV10": -0.4, "range": "0.11 eV, 26% of their mean size", "signs": "agree"}, "in_rev-vdW-DF2": {"move_off_the_site_Å": 0.96, "height_over_the_clean_face's_outermost_atoms_Å": -0.88, "nearest_neighbours_Å": {"Ti": [1.85, 2.12, 2.16]}, "bader_charge_e": -1.26, "largest_move_of_a_film_atom_Å": 0.31, "it_and_its_neighbours_Å": "O 0.00 0.00 -0.88; Ti 1.10 -1.39 -0.34; Ti 0.17 -0.26 -2.98; Ti 1.46 1.58 -0.89"}}, {"site_under_the_outermost_atoms_Å": 3.4, "the_guest_lies": "beside or over the vacancy, rather than in it", "formation_energy_eV": {"rev-vdW-DF2": 0.06, "RPBE": 0.71, "BEEF-vdW": 0.4, "r²SCAN+rVV10": 0.21, "range": "0.65 eV, 188% of their mean size", "signs": "agree"}, "energy_over_that_at_5.0_Å_eV": {"rev-vdW-DF2": -0.36, "RPBE": -0.32, "BEEF-vdW": -0.36, "r²SCAN+rVV10": -0.38, "range": "0.06 eV, 17% of their mean size", "signs": "agree"}, "in_rev-vdW-DF2": {"move_off_the_site_Å": 0.83, "height_over_the_clean_face's_outermost_atoms_Å": -3.18, "nearest_neighbours_Å": {"Ti": [1.91, 2.14, 2.2, 2.29, 2.29]}, "bader_charge_e": -1.3, "largest_move_of_a_film_atom_Å": 0.38, "it_and_its_neighbours_Å": "O 0.00 0.00 -3.18; Ti -0.41 1.79 -2.65; Ti 0.15 -0.78 -1.20; Ti 0.00 0.33 -5.36; Ti -2.17 -0.73 -3.19; Ti 2.28 0.26 -3.16"}}, {"site_under_the_outermost_atoms_Å": 5.0, "the_guest_lies": "in the site", "formation_energy_eV": {"rev-vdW-DF2": 0.42, "RPBE": 1.04, "BEEF-vdW": 0.76, "r²SCAN+rVV10": 0.59, "range": "0.62 eV, 88% of their mean size", "signs": "agree"}, "in_rev-vdW-DF2": {"move_off_the_site_Å": 0.73, "height_over_the_clean_face's_outermost_atoms_Å": -5.16, "nearest_neighbours_Å": {"Ti": [1.91, 2.18, 2.25, 2.28, 2.29]}, "bader_charge_e": -1.29, "largest_move_of_a_film_atom_Å": 0.36, "it_and_its_neighbours_Å": "O 0.00 0.00 -5.16; Ti -1.24 1.36 -5.67; Ti -0.31 0.19 -3.00; Ti 1.82 1.32 -5.13; Ti 0.54 -0.56 -7.29; Ti -1.57 -1.67 -5.18"}}], "run_times": ["rev-vdW-DF2 single points on a crystal at several volumes in VASP, 2 runs (2 to 8 atoms): 395 to 549 s each on 16 vCPUs (AMD EPYC, Intel Xeon).", "RPBE single points on a crystal at several volumes in VASP, 2 runs (2 to 8 atoms): 23 to 211 s each on 16 vCPUs (AMD EPYC, Intel Xeon).", "BEEF-vdW single points on a crystal at several volumes in VASP, 2 runs (2 to 8 atoms): 395 to 566 s each on 16 vCPUs (AMD EPYC, Intel Xeon).", "r²SCAN+rVV10 single points on a crystal at several volumes in VASP, 2 runs (2 to 8 atoms): 367 to 863 s each on 16 vCPUs (AMD EPYC).", "a search with the learned potential PET-MAD, 5 runs (80 atoms): 53 to 107 s each on 16 vCPUs (AMD EPYC, Intel Xeon).", "rev-vdW-DF2 relaxation of a slab in VASP, with the learned potential PET-MAD choosing the steps, 8 runs (80 atoms): 752 to 2,657 s each on 16 vCPUs (AMD EPYC, Intel Xeon).", "rev-vdW-DF2 single point on a slab in VASP, with Bader's charges by critic2, 5 runs (80 atoms): 1,425 to 4,116 s each on 16 vCPUs (AMD EPYC).", "RPBE, BEEF-vdW and r²SCAN+rVV10 single points on a slab in VASP, 5 runs (80 atoms): 6,242 to 8,258 s each on 16 vCPUs (AMD EPYC, Intel Xeon).", "rev-vdW-DF2 test for spin in VASP, 5 runs (80 atoms): 1,394 to 9,336 s each on 16 vCPUs (AMD EPYC, Intel Xeon).", "rev-vdW-DF2 relaxation of a molecule, and its single points in four functionals, in VASP, 2 runs (2 to 3 atoms): 132 to 209 s each on 16 vCPUs (AMD EPYC)."]}